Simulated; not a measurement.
{"series": "A free film of polar orthorhombic (Pca2₁) ZrO2 with (011) faces, 8 layers of cations thick, in a 1×2 cell, at its crystal's own lattice, with n × (F⁻ added on the polarisation's positive face and O replaced by F on its negative one) in the cell", "what_changes": "the number n", "about": "These values are gathered from the members' own records, and the series may have further members that aren't given here. A pair of members is compared in the methods that have both. The methods disagree on it if two put it in opposite orders, each by more than any stated margin, and it's otherwise too close to tell if one is within that margin. Signs are counted likewise. A percentage is null where the mean size is within the margin. Agreement between methods doesn't show that they're right.", "quantities": [{"quantity": "the film's energy over the compound's usual crystal, against free HF and H2O at 0 K, in meV per cation", "methods_and_checks": ["Single points, in VASP unless another code is named, on r²SCAN+rVV10 structures that the learned potential PET-MAD searched, at 0 K with static nuclei. One-shot HSE06 is HSE06's energy and levels on r²SCAN+rVV10's orbitals, without self-consistency. It hasn't been checked against measurements. A search with twice the effort, from another seed, found a lower form, by over 0.02 J/m², in 3 of 34 films with an ending or moved ions that keep their phase. The largest gain was 0.09 J/m², or 8% of their mean surface energy. The records give the forms so found, but a film with no such start may have missed as much."], "members": [{"member": "n = 1", "note": "A film that we count as having left this phase is 0.00 J/m² lower in r²SCAN+rVV10. Its faces have over 11 μC/cm² of uncancelled charge. The bare film that its change counts from is only metastable, 0.37 J/m² over one that has left the phase, in r²SCAN+rVV10.", "r²SCAN+rVV10": 464.0, "r²SCAN": 405.8, "PBEsol": 385.0, "LDA": 438.4, "one-shot HSE06": 385.0}, {"member": "n = 3", "note": "Its faces have over 11 μC/cm² of uncancelled charge. The bare film that its change counts from is only metastable, 0.37 J/m² over one that has left the phase, in r²SCAN+rVV10. It seems to have split into two opposed polar domains, so no shift is given.", "r²SCAN+rVV10": 272.8, "r²SCAN": 226.8, "PBEsol": 222.8, "LDA": 254.0, "one-shot HSE06": 226.6}], "agreement": {"margin": 3.0, "all methods": {"on_each_member's_sign": {"agree": 2, "disagree": 0}, "on_each_pair's_order": {"agree": 1, "disagree": 0}}, "r²SCAN against r²SCAN+rVV10": {"on_each_member's_sign": {"agree": 2, "disagree": 0}, "on_each_pair's_order": {"agree": 1, "disagree": 0}, "mean_difference": -52.1, "mean_absolute_difference_as_percent_of_the_mean_size": 14.1, "mean_absolute_difference_in_changes_between_members_as_percent_of_their_mean_size": 6.4}, "PBEsol against r²SCAN+rVV10": {"on_each_member's_sign": {"agree": 2, "disagree": 0}, "on_each_pair's_order": {"agree": 1, "disagree": 0}, "mean_difference": -64.5, "mean_absolute_difference_as_percent_of_the_mean_size": 17.5, "mean_absolute_difference_in_changes_between_members_as_percent_of_their_mean_size": 15.2}, "LDA against r²SCAN+rVV10": {"on_each_member's_sign": {"agree": 2, "disagree": 0}, "on_each_pair's_order": {"agree": 1, "disagree": 0}, "mean_difference": -22.2, "mean_absolute_difference_as_percent_of_the_mean_size": 6.0, "mean_absolute_difference_in_changes_between_members_as_percent_of_their_mean_size": 3.6}, "one-shot HSE06 against r²SCAN+rVV10": {"on_each_member's_sign": {"agree": 2, "disagree": 0}, "on_each_pair's_order": {"agree": 1, "disagree": 0}, "mean_difference": -62.6, "mean_absolute_difference_as_percent_of_the_mean_size": 17.0, "mean_absolute_difference_in_changes_between_members_as_percent_of_their_mean_size": 17.2}}}, {"quantity": "the film's gap, in eV", "methods_and_checks": ["Single points, in VASP unless another code is named, on r²SCAN+rVV10 structures that the learned potential PET-MAD searched, at 0 K with static nuclei. One-shot HSE06 is HSE06's energy and levels on r²SCAN+rVV10's orbitals, without self-consistency. The crystals' ionisation energies in HSE06, one-shot or self-consistent, against 9 from photoemission on oxides and GaN: 7% off on average (our mark is 10%), and 3 are too large in size; the changes between them are 71% off (mark 50%), and 24 of 27 go the right way. This missed our marks. A search with twice the effort, from another seed, found a lower form, by over 0.02 J/m², in 3 of 34 films with an ending or moved ions that keep their phase. The largest gain was 0.09 J/m², or 8% of their mean surface energy. The records give the forms so found, but a film with no such start may have missed as much. One-shot gaps are wider than self-consistent ones by 10% in TiO2, 32% in CeO2, and within 5% of them in our other compounds that had both."], "members": [{"member": "n = 1", "note": "A film that we count as having left this phase is 0.00 J/m² lower in r²SCAN+rVV10. Its faces have over 11 μC/cm² of uncancelled charge. The bare film that its change counts from is only metastable, 0.37 J/m² over one that has left the phase, in r²SCAN+rVV10.", "r²SCAN+rVV10": 3.98, "one-shot HSE06": 5.19}, {"member": "n = 3", "note": "Its faces have over 11 μC/cm² of uncancelled charge. The bare film that its change counts from is only metastable, 0.37 J/m² over one that has left the phase, in r²SCAN+rVV10. It seems to have split into two opposed polar domains, so no shift is given.", "r²SCAN+rVV10": 3.9, "one-shot HSE06": 5.07}], "agreement": {"margin": 0.05, "one-shot HSE06 against r²SCAN+rVV10": {"on_each_member's_sign": {"agree": 2, "disagree": 0}, "on_each_pair's_order": {"agree": 1, "disagree": 0}, "mean_difference": 1.19, "mean_absolute_difference_as_percent_of_the_mean_size": 30.2, "mean_absolute_difference_in_changes_between_members_as_percent_of_their_mean_size": 50.0}}}, {"quantity": "the energy of the change from the bare film, against free HF and H2O at 0 K, in eV for each pair of charges", "methods_and_checks": ["Single points, in VASP unless another code is named, on r²SCAN+rVV10 structures that the learned potential PET-MAD searched, at 0 K with static nuclei. One-shot HSE06 is HSE06's energy and levels on r²SCAN+rVV10's orbitals, without self-consistency. It hasn't been checked against measurements. A search with twice the effort, from another seed, found a lower form, by over 0.02 J/m², in 3 of 34 films with an ending or moved ions that keep their phase. The largest gain was 0.09 J/m², or 8% of their mean surface energy. The records give the forms so found, but a film with no such start may have missed as much."], "members": [{"member": "n = 1", "note": "A film that we count as having left this phase is 0.00 J/m² lower in r²SCAN+rVV10. Its faces have over 11 μC/cm² of uncancelled charge. The bare film that its change counts from is only metastable, 0.37 J/m² over one that has left the phase, in r²SCAN+rVV10.", "r²SCAN+rVV10": -4.562, "r²SCAN": -4.579, "PBEsol": -4.214, "LDA": -4.275, "one-shot HSE06": -4.48}, {"member": "n = 3", "note": "Its faces have over 11 μC/cm² of uncancelled charge. The bare film that its change counts from is only metastable, 0.37 J/m² over one that has left the phase, in r²SCAN+rVV10. It seems to have split into two opposed polar domains, so no shift is given.", "r²SCAN+rVV10": -3.561, "r²SCAN": -3.436, "PBEsol": -3.134, "LDA": -3.392, "one-shot HSE06": -3.183}], "agreement": {"margin": 0.03, "all methods": {"on_each_member's_sign": {"agree": 2, "disagree": 0}, "on_each_pair's_order": {"agree": 1, "disagree": 0}}, "r²SCAN against r²SCAN+rVV10": {"on_each_member's_sign": {"agree": 2, "disagree": 0}, "on_each_pair's_order": {"agree": 1, "disagree": 0}, "mean_difference": 0.054, "mean_absolute_difference_as_percent_of_the_mean_size": 1.7, "mean_absolute_difference_in_changes_between_members_as_percent_of_their_mean_size": 14.2}, "PBEsol against r²SCAN+rVV10": {"on_each_member's_sign": {"agree": 2, "disagree": 0}, "on_each_pair's_order": {"agree": 1, "disagree": 0}, "mean_difference": 0.387, "mean_absolute_difference_as_percent_of_the_mean_size": 9.5, "mean_absolute_difference_in_changes_between_members_as_percent_of_their_mean_size": 7.9}, "LDA against r²SCAN+rVV10": {"on_each_member's_sign": {"agree": 2, "disagree": 0}, "on_each_pair's_order": {"agree": 1, "disagree": 0}, "mean_difference": 0.228, "mean_absolute_difference_as_percent_of_the_mean_size": 5.6, "mean_absolute_difference_in_changes_between_members_as_percent_of_their_mean_size": 11.8}, "one-shot HSE06 against r²SCAN+rVV10": {"on_each_member's_sign": {"agree": 2, "disagree": 0}, "on_each_pair's_order": {"agree": 1, "disagree": 0}, "mean_difference": 0.23, "mean_absolute_difference_as_percent_of_the_mean_size": 5.7, "mean_absolute_difference_in_changes_between_members_as_percent_of_their_mean_size": 29.6}}}, {"quantity": "the vacuum's level beside the polarisation's negative face, over that beside its positive one, in eV", "methods_and_checks": ["Single points, in VASP unless another code is named, on r²SCAN+rVV10 structures that the learned potential PET-MAD searched, at 0 K with static nuclei. One-shot HSE06 is HSE06's energy and levels on r²SCAN+rVV10's orbitals, without self-consistency. It hasn't been checked against measurements. A search with twice the effort, from another seed, found a lower form, by over 0.02 J/m², in 3 of 34 films with an ending or moved ions that keep their phase. The largest gain was 0.09 J/m², or 8% of their mean surface energy. The records give the forms so found, but a film with no such start may have missed as much."], "members": [{"member": "n = 1", "note": "A film that we count as having left this phase is 0.00 J/m² lower in r²SCAN+rVV10. Its faces have over 11 μC/cm² of uncancelled charge. The bare film that its change counts from is only metastable, 0.37 J/m² over one that has left the phase, in r²SCAN+rVV10.", "r²SCAN+rVV10": 0.1, "r²SCAN": 0.1, "PBEsol": 0.09, "LDA": 0.09}, {"member": "n = 3", "note": "Its faces have over 11 μC/cm² of uncancelled charge. The bare film that its change counts from is only metastable, 0.37 J/m² over one that has left the phase, in r²SCAN+rVV10. It seems to have split into two opposed polar domains, so no shift is given.", "r²SCAN+rVV10": -0.25, "r²SCAN": -0.25, "PBEsol": -0.22, "LDA": -0.22}], "agreement": {"margin": 0.05, "all methods": {"on_each_member's_sign": {"agree": 2, "disagree": 0}, "on_each_pair's_order": {"agree": 1, "disagree": 0}}, "r²SCAN against r²SCAN+rVV10": {"on_each_member's_sign": {"agree": 2, "disagree": 0}, "on_each_pair's_order": {"agree": 1, "disagree": 0}, "mean_difference": 0.0, "mean_absolute_difference_as_percent_of_the_mean_size": 0.0, "mean_absolute_difference_in_changes_between_members_as_percent_of_their_mean_size": 0.0}, "PBEsol against r²SCAN+rVV10": {"on_each_member's_sign": {"agree": 2, "disagree": 0}, "on_each_pair's_order": {"agree": 1, "disagree": 0}, "mean_difference": 0.01, "mean_absolute_difference_as_percent_of_the_mean_size": 11.4, "mean_absolute_difference_in_changes_between_members_as_percent_of_their_mean_size": 11.4}, "LDA against r²SCAN+rVV10": {"on_each_member's_sign": {"agree": 2, "disagree": 0}, "on_each_pair's_order": {"agree": 1, "disagree": 0}, "mean_difference": 0.01, "mean_absolute_difference_as_percent_of_the_mean_size": 11.4, "mean_absolute_difference_in_changes_between_members_as_percent_of_their_mean_size": 11.4}}}]}